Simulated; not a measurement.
{"formula": "CsRbPtTe2", "space_group": "Imm2", "property": "effective masses", "method": {"name": "r²SCAN+rVV10 without spin–orbit coupling or phonons, as the bare bands' conductivity masses, averaged over each edge's carriers at 300 K", "program": "The DFT code and BoltzTraP2 26.3.1", "known_error": "In our tests against HSE06 with spin–orbit coupling, r²SCAN's mean masses were 8% off for the electrons of 12 semiconductors and 13% off for the holes of nine, which were mostly too light."}, "notes": ["A carrier's mass is the harmonic mean over directions.", "The distance to the next band is the least at one k-point, among the states within 0.1 eV of the edge.", "Spin–orbit coupling on its heavy atoms can change the masses markedly.", "Coordinates of k are in the reciprocal axes of the conventional cell.", "The remaining notes are on the crystal's structure and ground state.", "Without spin–orbit coupling, a narrow gap in r²SCAN+rVV10 of a compound of Sb, Te, Hg or Tl can be too wide as well as too narrow."], "structure": {"cell": {"a": 4.017, "b": 8.224, "c": 10.917}, "sites": [["Cs", "2a", 0, 0, 0], ["Rb", "2a", 0, 0, 0.4021], ["Pt", "2b", 0, 0.5, 0.1982], ["Te", "4d", 0, 0.2112, 0.698]], "relaxed_in": "r²SCAN+rVV10", "starting_structure": "a calculated one from the Open Quantum Materials Database"}, "values": {"electron_mass_mₑ": 0.58, "electron_masses_by_direction_mₑ": {"along a": 0.34, "along b": 0.52, "along c": 4.4}, "electron_density_of_states_mass_mₑ": 2.0, "effective_density_of_conduction_states_at_300_K_per_cm3": 6.9e+19, "conduction_bottom_at": "near k = (0.26, 0.54, 0.01)", "distance_to_the_next_conduction_band_eV": 1.7, "hole_mass_mₑ": 1.1, "hole_masses_by_direction_mₑ": {"along b": 0.78, "along a": 0.87, "along c": 4.0}, "hole_density_of_states_mass_mₑ": 1.5, "effective_density_of_valence_states_at_300_K_per_cm3": 4.4e+19, "valence_top_at": "Γ", "distance_to_the_next_valence_band_eV": 0.32}, "ground_state": {"method": "r²SCAN+rVV10", "program": "dft", "energy_above_hull_meV_per_atom": 7, "magnetic_order": "none"}, "run_times": {"this_property": ["r²SCAN+rVV10 single point with band energies, 2 runs (5 atoms, 72 k-points): 7 s (bands at 1 k-point) and 16 s (bands at 54 k-points) on 4 vCPUs (Intel Xeon).", "r²SCAN+rVV10 single point with band energies, 5 runs (5 atoms, 72 k-points): from 6 s (bands at 267 k-points) to 22 s (bands at 320 k-points) on 16 vCPUs, summing to 61 s.", "BoltzTraP2, band interpolation and Boltzmann transport (5 atoms, 3 bands, 830 irreducible k-points): 36 s on 4 vCPUs (Intel Xeon).", "Together these used 20 vCPU-minutes."]}}